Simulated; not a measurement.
{"formula": "Tl2Mn3O8", "space_group": "C2/m", "property": "band gap", "method": {"name": "HSE06, without phonons or spin–orbit coupling", "program": "dft", "known_error": "In our tests on 44 magnetic insulators of 3d metals, HSE06 missed the measured gap, mostly an edge of absorption, by 0.7 eV on average, and was usually too wide."}, "notes": ["Whether the gap is direct is judged in the zone of the magnetic cell, which is twice as large as the crystal's primitive cell and folds its bands.", "Spin–orbit coupling, which is left out, may narrow or close this gap.", "In our tests on 202 insulators with thallium, it took 0.15 eV off the gap in the median, and up to 1.0.", "HSE06 can hold up moments and open a false gap in a compound that is really a metal, as many with one d electron or a mixed valence are.", "HSE06 with spin–orbit coupling isn't set up here for magnets.", "The remaining notes are on the crystal's structure and ground state.", "r²SCAN+U can choose the wrong magnetic order, or give one to a crystal that really has none."], "caution": "The crystal's structure or ground state is in some doubt; see the notes after the results.", "values": {"band_gap_eV": 0.59, "gap_type": "indirect", "least_direct_gap_eV": 0.82, "band_gap_with_spin_orbit_eV": null, "sizes_of_the_largest_moments_within_atomic_spheres_μB": {"Mn": 3.3}}, "structure": {"cell": {"a": 10.849, "b": 6.079, "c": 5.027, "beta": 108.39}, "sites": [["Tl", "4i", 0.2823, 0, 0.8453], ["Mn", "2a", 0, 0, 0], ["Mn", "4h", 0, 0.2514, 0.5], ["O", "4i", 0.0957, 0, 0.3885], ["O", "4i", 0.4075, 0, 0.588], ["O", "8j", 0.1146, 0.2243, 0.8724]], "relaxed_in": "r²SCAN+U (U = 1.7 eV on Mn)", "starting_structure": "a calculated one from the Alexandria database"}, "ground_state": {"method": "r²SCAN+U", "program": "dft", "energy_above_hull_meV_per_atom": 54, "band_gap_eV": 0.0, "band_gap_with_spin_orbit_eV": 0.0, "magnetic_order": "antiferromagnetic", "kind_of_order_is_decided_in_this_method": false}, "notes_on_the_results": {"notes": ["The structure was relaxed as a metal's, since r²SCAN+U leaves it no gap.", "The remaining notes are on the crystal's structure and ground state.", "Another structure of this formula, one from Alexandria in space group C2/m too, with much the same sites, lies 12 meV per atom below the crystal.", "The crystal comes out as a metal with its U, which suits insulators: a U favours moments, and an order of charges or orbitals that would open a gap can be missed."]}, "run_times": {"this_property": ["HSE06 single point with band energies, 2 runs (26 atoms, 60 k-points, spin-polarised): 75 s (bands at 5 k-points) and 76 s (bands at 8 k-points) on 16 vCPUs (AMD EPYC).", "HSE06 single point with band energies (26 atoms, 60 k-points, bands at 8 k-points, spin-polarised): 99 s on 32 vCPUs (Intel Xeon).", "PBEsol+U single point, 2 runs (26 atoms, 12 k-points, spin-polarised): 8 to 17 s each on 4 vCPUs (Intel Xeon).", "PBEsol+U search for the lowest filling of the orbitals (26 atoms, 12 k-points, spin-polarised, light settings): 11 s on 4 vCPUs (Intel Xeon).", "Together these used 95 vCPU-minutes."]}}